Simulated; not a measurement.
{"title": "Co-reactant's ligand exchange, on α-cristobalite SiO₂(101) with 4.9 single silanols per nm²: first WCl₅ binds at O–H and loses Cl as HCl; and in this step H₂O replaces the grafted group's Cl with OH, releasing HCl", "sort": "co-reactant's ligand exchange", "process": "Steps of this sort occur in a co-reactant's half-cycle of atomic layer deposition. These molecules and this surface are one of many combinations that were calculated for comparison, and need not be a working process.", "equation": "O–WCl₄* + H₂O → O–WCl₃(OH)* + HCl", "notation": "A star marks what is bound to the surface. The atoms before a grafted atom count the surface's hydrogens that its ligands have taken, and it may be bonded to more.", "surface": "α-cristobalite SiO₂(101) with 4.9 single silanols per nm², carrying the product of O–H* + WCl₅ → O–WCl₄* + HCl. Its W atom is bonded to one O and one OH of the face's own", "molecules": ["WCl₅, tungsten pentachloride", "H₂O, water", "HCl, hydrogen chloride"], "series": [{"series": "on several surfaces: first WCl₅ binds at X–H and loses Cl as HCl; and in this step H₂O replaces the grafted group's Cl with OH, releasing HCl", "what_changes": "the surface", "here": "α-cristobalite SiO₂(101) with 4.9 single silanols per nm²"}, {"series": "on α-cristobalite SiO₂(101) with 4.9 single silanols per nm²: first MCl₅ binds at O–H and loses Cl as HCl; and in this step H₂O replaces the grafted group's Cl with OH, releasing HCl", "what_changes": "the central atom M", "here": "W"}, {"series": "on α-cristobalite SiO₂(101) with 4.9 single silanols per nm²: first a precursor of W binds at O–H and loses Cl as HCl; and in this step H₂O replaces the grafted group's Cl with OH, releasing HCl", "what_changes": "the rest of the precursor", "here": "WCl₅"}, {"series": "on α-cristobalite SiO₂(101) with 4.9 single silanols per nm²: first WCl₅ binds at O–H and loses Cl as HCl; and in this step HY replaces the grafted group's Cl with Y, releasing HCl", "what_changes": "the molecule HY", "here": "H₂O"}, {"series": "on α-cristobalite SiO₂(101) with 4.9 single silanols per nm²: first WCl₅ binds at O–H and loses Cl as HCl; and in this step H₂O replaces the grafted group's Cl with OH, releasing HCl, with or without a helper, whose own adsorption counts in energies from the gas", "what_changes": "the helping molecule", "here": "none"}, {"series": "on α-cristobalite SiO₂(101) with 4.9 single silanols per nm²: H₂O replaces one Cl of grafted WCl₅ after another", "what_changes": "the number of ligands already replaced", "here": 0}], "method": {"slab": "The slab was cut from the bulk crystal, with two sheets of tetrahedra. Its lowest layers are held at the bulk's places, and their cut bonds are capped with H. Its top was annealed with the learned potential PET-MAD-S 1.6, and r²SCAN+rVV10 then chose among several forms. The cell has r²SCAN+rVV10's own lattice constants. For this record DFT relaxed all but the 40 held atoms of the slab's 116 (WSi₃₂H₁₅O₆₄Cl₄), in a periodic cell of 12.86 by 12.86 Å at 99° (1.63 nm²) that is 25 Å high.", "dft": "Plane-wave PAW DFT in our DFT code, with a cutoff of 540 eV (around which the plane waves fade out), the Γ point alone, Gaussian smearing of 0.01 eV and a dipole correction. Each gas is one molecule in a box, at the same cutoff. Structures were converged on r²SCAN+rVV10's own forces, to 0.03 eV/Å unless a doubt says otherwise, by our optimiser, in which a learned potential only chooses the next point. Each energy is then a single point with a search for lower electronic states, magnetic ones included. The values in HSE06-D3(BJ), rev-vdW-DF2 and RPBE are such single points on r²SCAN+rVV10's structures, and not those methods' own minima or saddles. RPBE has no dispersion term, so can put a state that dispersion binds, as it does a large adsorbed molecule, far too high. The values on a finer k-mesh are single points on the same structures. VASP 6.6.1 repeated r²SCAN+rVV10's single points, with its own PAW datasets and a cutoff of 600 eV.", "search": "Paths were searched with the potential PET-MAD (PET-MAD-S 1.6, learned from r²SCAN without spin), with D3(BJ) added. From 12 choices of reacting atoms it relaxed 287 poses with the bonds half made, tried to climb from 39 of them to saddles, and drove the bonds from 20 other starts, and found 16 paths, repeats included. The choices were of these sorts: at the grafted W, with the molecule's hydrogen going straight to the Cl; at the grafted W, with the molecule's proton passed on by an OH bonded to one Si; at the grafted W, with the molecule's proton passed on by an OH bonded to one Si and one W. A second learned potential made 188 further searches for saddles and relaxed 200 poses of the adsorbed gas. The path that is given began as the second potential's proposal. 7 of the lowest paths were then tried in DFT. The record gives one that runs downhill from the gas if there is one, and otherwise the lowest, preferring those without side reactions. Each saddle has a negative curvature in DFT, and was followed down on both sides. A lower path, or another reaction altogether, may exist. Any barrier between the gas and the path's start wasn't searched for in DFT.", "clusters": "A value “on a cluster” is the slab's in HSE06-D3(BJ), plus the named method's less HSE06-D3(BJ)'s on H7Cl4O3SiW, which is cut from each structure around the reacting atoms, with H on its 4 cut bonds. A gas is its own cluster. Those runs are our DFT code's, all-electron and scalar-relativistic, with the functionals in x2c-TZVPPall with added diffuse functions, and with no counterpoise correction. Whatever the cluster leaves out, such as most of a molecule's binding by dispersion, stays the hybrid's. As a test of the cut, the change from r²SCAN+rVV10 to HSE06-D3(BJ) in the barrier differs by 0.00 eV between cluster and slab, or 0% of that value.", "zero_point_terms": "They are harmonic, from the vibrations of 12 atoms at and around the reacting bonds, with all the others held. Each is for r²SCAN+rVV10's own states, and needn't suit a method whose value is between others."}, "known_errors": ["This sort of step missed our check against measurements. Against 4 measured apparent activation energies, of silanes with silica's OH and of water with Al–CH₃, with zero-point terms added, r²SCAN+rVV10 was off by 0.27 eV on average (31% of their mean size), and too low in 2. On the same structures the error was 0.26 eV (30%) in HSE06-D3(BJ), 0.28 eV (33%) in rev-vdW-DF2, 0.48 eV (56%) in RPBE. Of 5 differences over 0.3 eV between those cases, r²SCAN+rVV10 had the right sign in 3, and was off by 0.45 eV (55%) on average. One reference was measured in supercritical CO₂, and one is our slope through two measured rates. No barrier of a metal precursor, or on a nitride, was checked. As a rough test of energies, one molecule's ligand exchanges in r²SCAN+rVV10 released this share of a whole cycle's measured heat, which includes the film's condensation: 72% for Al₂O₃.", "In 97 random steps of this kind, searched with one potential, a second search with twice the tries found a path more than 0.1 eV lower, or one with no barrier, in 16, where barriers averaged 0.9 eV. Three slower ones hadn't ended, and neither search can find a mechanism that wasn't among its routes.", "On our structures, mostly of non-metals, VASP's single points repeated 133 of r²SCAN+rVV10's barriers to 0.008 eV on average (1% of their mean size), and 159 reaction energies to 0.012 eV (1%). A finer k-mesh moved such values by under 0.01 eV on average (under 1%), and by 0.17 eV at most.", "Energies are electronic ones, extrapolated to no smearing, with no zero-point, thermal or entropy terms and no spin–orbit coupling. They hold for this slab and coverage, and the slab's size wasn't varied for this case."], "doubts": ["Some of these results are doubtful; see the notes after them."], "reacting_bonds": {"site_and_mechanism": "at the grafted W, with the molecule's proton passed on by an OH bonded to one Si and one W", "bonds_to_form": ["W112–O117", "H118–O104", "H108–Cl114"], "bonds_to_break": ["O117–H118", "O104–H108"], "bonds_free_to_break_or_stay": ["W112–Cl114"]}, "outcome": "One saddle was found on the path. The path's largest rise is from the path's start to the products apart.", "values": [{"quantity": "barrier", "definition": "The energy of the saddle less that of the path's start.", "eV": {"r²SCAN+rVV10": 1.11, "HSE06-D3(BJ)": 1.15, "rev-vdW-DF2": 1.04, "RPBE": 0.98, "ωB97M-V on a cluster": 1.11, "r²SCAN+rVV10 on a finer k-mesh": 1.11, "r²SCAN+rVV10 in VASP": 1.11}, "agreement": "The slab's 3 methods with dispersion span 0.11 eV, or 10% of r²SCAN+rVV10's value.", "zero_point_term_to_add_eV": {"r²SCAN+rVV10": -0.13}}, {"quantity": "saddle's energy from the gas", "definition": "The energy of the saddle less that of the reactants apart. It's negative where the saddle lies below the gas's level.", "eV": {"r²SCAN+rVV10": -0.24, "HSE06-D3(BJ)": -0.2, "rev-vdW-DF2": -0.19, "RPBE": 0.0, "ωB97M-V on a cluster": -0.21, "r²SCAN+rVV10 on a finer k-mesh": -0.24, "r²SCAN+rVV10 in VASP": -0.26}, "agreement": "The slab's 3 methods with dispersion agree on the sign, and span 0.05 eV, or 21% of r²SCAN+rVV10's value.", "zero_point_term_to_add_eV": {"r²SCAN+rVV10": -0.02}}, {"quantity": "reverse barrier", "definition": "The energy of the saddle less that of the path's end.", "eV": {"r²SCAN+rVV10": 0.0, "HSE06-D3(BJ)": 0.01, "rev-vdW-DF2": 0.01, "RPBE": 0.02, "ωB97M-V on a cluster": 0.01, "r²SCAN+rVV10 on a finer k-mesh": 0.0, "r²SCAN+rVV10 in VASP": 0.0}, "agreement": "The slab's 3 methods with dispersion span 0.01 eV.", "zero_point_term_to_add_eV": {"r²SCAN+rVV10": -0.01}}, {"quantity": "largest rise", "definition": "Each method's own largest rise from one state to a later one, between the reactants and the products, among the states that it calculated. In r²SCAN+rVV10 it's from the path's start to the products apart.", "eV": {"r²SCAN+rVV10": 1.56, "HSE06-D3(BJ)": 1.48, "rev-vdW-DF2": 1.41, "RPBE": 0.98, "ωB97M-V on a cluster": 1.44, "r²SCAN+rVV10 on a finer k-mesh": 1.56, "r²SCAN+rVV10 in VASP": 1.58}, "agreement": "The slab's 3 methods with dispersion span 0.15 eV, or 10% of r²SCAN+rVV10's value.", "zero_point_term_to_add_eV": {"r²SCAN+rVV10": -0.18}}, {"quantity": "adsorption energy", "definition": "The energy of the path's start less that of the reactants apart. It's negative where the gas binds. The value includes a change of the surface's own, in which O104–W112 parted. Only places near the reacting sites were searched.", "eV": {"r²SCAN+rVV10": -1.35, "HSE06-D3(BJ)": -1.35, "rev-vdW-DF2": -1.23, "RPBE": -0.98, "ωB97M-V on a cluster": -1.32, "r²SCAN+rVV10 on a finer k-mesh": -1.35, "r²SCAN+rVV10 in VASP": -1.37}, "agreement": "The slab's 3 methods with dispersion agree on the sign, and span 0.12 eV, or 9% of r²SCAN+rVV10's value. RPBE, without dispersion, has the same sign as r²SCAN+rVV10.", "zero_point_term_to_add_eV": {"r²SCAN+rVV10": 0.11}}, {"quantity": "reaction energy", "definition": "The energy of the products apart less that of the reactants apart. It's negative where the step releases energy. The surface after was relaxed from this path's end, and may not be in its lowest form.", "eV": {"r²SCAN+rVV10": 0.21, "HSE06-D3(BJ)": 0.13, "rev-vdW-DF2": 0.18, "RPBE": -0.29, "ωB97M-V on a cluster": 0.12, "r²SCAN+rVV10 on a finer k-mesh": 0.21, "r²SCAN+rVV10 in VASP": 0.21}, "agreement": "The slab's 3 methods with dispersion agree on the sign, and span 0.08 eV, or 38% of r²SCAN+rVV10's value. RPBE, without dispersion, has the opposite sign to r²SCAN+rVV10.", "zero_point_term_to_add_eV": {"r²SCAN+rVV10": -0.06}}, {"quantity": "reaction energy to the lowest product found"}, {"quantity": "reaction energy before anything leaves", "definition": "The energy of the path's end less that of the reactants apart.", "eV": {"r²SCAN+rVV10": -0.24, "HSE06-D3(BJ)": -0.21, "rev-vdW-DF2": -0.2, "RPBE": -0.02, "ωB97M-V on a cluster": -0.21, "r²SCAN+rVV10 on a finer k-mesh": -0.24, "r²SCAN+rVV10 in VASP": -0.26}, "agreement": "The slab's 3 methods with dispersion agree on the sign, and span 0.04 eV, or 17% of r²SCAN+rVV10's value.", "zero_point_term_to_add_eV": {"r²SCAN+rVV10": -0.01}}, {"quantity": "desorption energy of what leaves", "definition": "The energy of the products apart less that of the path's end. It includes the surface's relaxation afterwards, and no barrier to it was searched for.", "eV": {"r²SCAN+rVV10": 0.45, "HSE06-D3(BJ)": 0.34, "rev-vdW-DF2": 0.38, "RPBE": -0.27, "ωB97M-V on a cluster": 0.33, "r²SCAN+rVV10 on a finer k-mesh": 0.45, "r²SCAN+rVV10 in VASP": 0.46}, "agreement": "The slab's 3 methods with dispersion agree on the sign, and span 0.11 eV, or 24% of r²SCAN+rVV10's value. RPBE, without dispersion, has the opposite sign to r²SCAN+rVV10.", "zero_point_term_to_add_eV": {"r²SCAN+rVV10": -0.05}}], "rate_constants": {"about": "log₁₀ of rates in s⁻¹ over one saddle at one site, by harmonic transition-state theory. Each takes its method's energies, and r²SCAN+rVV10's quantum vibrations of the atoms that the zero-point terms cover, with those under 50 cm⁻¹ raised to that. The spread is that of the methods with dispersion. It isn't the whole error, since tunnelling, other paths, anharmonic motion and the other atoms' entropy are left out. None is given where a barrier is too low for the theory, or from a molecule that the method binds by under 3kT. They haven't been checked against measurements, and aren't rates of growth or etching.", "tables": [{"of": "From the gas over the saddle. It's for a free site and an ideal gas at 1 Torr, and holds while adsorbed molecules mostly desorb again. None is given where they would mostly fill the site. The products lie above this saddle, so the whole step can be far slower.", "rates": [{"celsius": 300, "log10_per_second": {"r²SCAN+rVV10": null, "HSE06-D3(BJ)": null, "rev-vdW-DF2": 4.4, "RPBE": 2.7, "ωB97M-V on a cluster": null}}, {"celsius": 400, "log10_per_second": {"r²SCAN+rVV10": 4.5, "HSE06-D3(BJ)": 4.2, "rev-vdW-DF2": 4.1, "RPBE": 2.7, "ωB97M-V on a cluster": 4.2}, "spread_in_decades": 0.4}]}, {"of": "From the path's start over the saddle. The molecule can desorb instead, so this doesn't rank gases by how readily they react. The products lie above this saddle, so the whole step can be far slower.", "rates": [{"celsius": 100, "log10_per_second": {"r²SCAN+rVV10": -0.4, "HSE06-D3(BJ)": -0.9, "rev-vdW-DF2": 0.5, "RPBE": 1.4, "ωB97M-V on a cluster": -0.5}, "spread_in_decades": 1.4}, {"celsius": 200, "log10_per_second": {"r²SCAN+rVV10": 2.5, "HSE06-D3(BJ)": 2.1, "rev-vdW-DF2": 3.2, "RPBE": 3.9, "ωB97M-V on a cluster": 2.4}, "spread_in_decades": 1.1}, {"celsius": 300, "log10_per_second": {"r²SCAN+rVV10": 4.3, "HSE06-D3(BJ)": 4.0, "rev-vdW-DF2": 5.0, "RPBE": 5.5, "ωB97M-V on a cluster": 4.3}, "spread_in_decades": 1.0}, {"celsius": 400, "log10_per_second": {"r²SCAN+rVV10": 5.7, "HSE06-D3(BJ)": 5.4, "rev-vdW-DF2": 6.2, "RPBE": 6.7, "ωB97M-V on a cluster": 5.7}, "spread_in_decades": 0.8}]}]}, "states": {"about": "All of these are r²SCAN+rVV10's, unless a key names another method. An atom's number is its place in the cell, and a bonded neighbour is any atom within about 1.3 times the sum of the covalent radii, which at a saddle can be a mere contact. Energies count from the surface before the step, with any arriving gas far away. An imaginary wavenumber is from DFT's curvature along a direction that the optimiser's model gave, so its size is a lower limit. Stiff vibrations are the harmonic ones above 1300 cm⁻¹, of the atoms around the reacting bonds alone. Atoms' moments are Hirshfeld's. A slab's gap and edges are those of the whole thin slab at its k-points, surface states and underside included, so they aren't the material's own. Where a molecule has no bound empty level, its LUMO is a state of its box. The dipole is the whole cell's, and is positive where its positive end is on top.", "in_order": [{"state": "the surface before the step", "is": "a minimum", "lengths_Å": {"H108–Cl114": 3.13, "O104–H108": 0.98, "W112–Cl114": 2.33}, "stiff_vibrations_per_cm": [3471], "bonded_neighbours_Å": {"O104": "H108 0.98, Si81 1.68, W112 2.32", "H108": "O104 0.98", "W112": "O98 1.86, O104 2.32, Cl113 2.25, Cl116 2.28, Cl114 2.33, Cl115 2.36", "Cl114": "W112 2.33"}, "bader_charges_e": {"O104": -1.44, "H108": 0.65, "W112": 2.48, "Cl114": -0.52}, "moments_muB": {"cell": 1.0, "W112": 0.74}, "gap_eV": {"r²SCAN+rVV10": 0.96, "HSE06-D3(BJ)": 2.03}, "band_edges_from_the_vacuum_eV": {"r²SCAN+rVV10": {"highest_filled": -5.93, "lowest_empty": -4.97}, "HSE06-D3(BJ)": {"highest_filled": -6.7, "lowest_empty": -4.67}}, "dipole_e_Å": -0.51}, {"state": "the arriving gas", "is": "a molecule of H₂O", "lengths_Å": {"O117–H118": 0.96}, "stiff_vibrations_per_cm": [1642, 3811, 3913], "bonded_neighbours_Å": {"O117": "H118 0.96, H119 0.96", "H118": "O117 0.96"}, "bader_charges_e": {"O117": -1.13, "H118": 0.57}, "homo_lumo_gap_eV": {"r²SCAN+rVV10": 7.22, "HSE06-D3(BJ)": 7.97}}, {"state": "the path's start", "is": "a minimum", "energy_eV": -1.35, "lengths_Å": {"W112–O117": 2.16, "H118–O104": 1.74, "H108–Cl114": 2.51, "O117–H118": 0.99, "O104–H108": 0.97, "W112–Cl114": 2.32}, "stiff_vibrations_per_cm": [1674, 3262, 3381, 3712], "bonded_neighbours_Å": {"O104": "H108 0.97, Si81 1.63", "H108": "O104 0.97", "W112": "O98 1.86, O117 2.16, Cl116 2.28, Cl113 2.28, Cl114 2.32, Cl115 2.40", "Cl114": "W112 2.32", "O117": "H119 0.98, H118 0.99, W112 2.16", "H118": "O117 0.99"}, "bader_charges_e": {"O104": -1.46, "H108": 0.64, "W112": 2.52, "Cl114": -0.52, "O117": -1.24, "H118": 0.66, "sum over the atoms from the gas": 0.07}, "moments_muB": {"cell": 1.0, "W112": 0.75}, "gap_eV": {"r²SCAN+rVV10": 1.05, "HSE06-D3(BJ)": 2.12}, "dipole_e_Å": -0.45, "other_bonds_since_the_reactants": "O104–W112 parted"}, {"state": "the saddle", "is": "a saddle", "energy_eV": -0.24, "lengths_Å": {"W112–O117": 1.94, "H118–O104": 0.98, "H108–Cl114": 1.31, "O117–H118": 1.84, "O104–H108": 2.51, "W112–Cl114": 2.68}, "angles_deg": {"H118–O117–W112": 115, "Cl114–W112–O117": 90, "O117–H118–O104": 166, "H108–O104–H118": 91, "O104–H108–Cl114": 114, "W112–Cl114–H108": 115}, "imaginary_wavenumber_per_cm": 79, "stiff_vibrations_per_cm": [2577, 3464, 3601], "bonded_neighbours_Å": {"O104": "H118 0.98, Si81 1.61", "H108": "Cl114 1.31", "W112": "O98 1.85, O117 1.94, Cl116 2.28, Cl115 2.29, Cl113 2.36, Cl114 2.68", "Cl114": "H108 1.31, W112 2.68", "O117": "H119 0.97, W112 1.94", "H118": "O104 0.98"}, "bader_charges_e": {"O104": -1.49, "H108": 0.41, "W112": 2.55, "Cl114": -0.34, "O117": -1.15, "H118": 0.65}, "moments_muB": {"cell": 1.0, "W112": 0.77}, "gap_eV": {"r²SCAN+rVV10": 1.05, "HSE06-D3(BJ)": 2.15}, "dipole_e_Å": -0.28, "other_bonds_since_the_reactants": "O104–W112 parted"}, {"state": "the path's end", "is": "a minimum", "energy_eV": -0.24, "lengths_Å": {"W112–O117": 1.94, "H118–O104": 0.98, "H108–Cl114": 1.33, "O117–H118": 1.83, "O104–H108": 2.75, "W112–Cl114": 2.7}, "stiff_vibrations_per_cm": [2348, 3467, 3625], "bonded_neighbours_Å": {"O104": "H118 0.98, Si81 1.61", "H108": "Cl114 1.33", "W112": "O98 1.85, O117 1.94, Cl116 2.28, Cl115 2.29, Cl113 2.36, Cl114 2.70", "Cl114": "H108 1.33, W112 2.70", "O117": "H119 0.97, W112 1.94", "H118": "O104 0.98"}, "bader_charges_e": {"O104": -1.49, "H108": 0.43, "W112": 2.55, "Cl114": -0.37, "O117": -1.14, "H118": 0.65}, "moments_muB": {"cell": 1.0, "W112": 0.77}, "gap_eV": {"r²SCAN+rVV10": 1.04, "HSE06-D3(BJ)": 2.14}, "dipole_e_Å": -0.32, "other_bonds_since_the_reactants": "O104–W112 parted"}, {"state": "the surface after the step", "is": "a minimum", "lengths_Å": {"W112–O117": 1.93, "H118–O104": 0.97, "O117–H118": 1.91}, "stiff_vibrations_per_cm": [3563, 3588], "bonded_neighbours_Å": {"O104": "H118 0.97, Si81 1.60", "W112": "O98 1.79, O117 1.93, Cl116 2.25, Cl115 2.30, Cl113 2.33", "O117": "H119 0.98, W112 1.93", "H118": "O104 0.97"}, "bader_charges_e": {"O104": -1.48, "W112": 2.52, "O117": -1.14, "H118": 0.65}, "moments_muB": {"cell": 1.0, "W112": 0.76}, "gap_eV": {"r²SCAN+rVV10": 1.47, "HSE06-D3(BJ)": 2.6}, "band_edges_from_the_vacuum_eV": {"r²SCAN+rVV10": {"highest_filled": -5.7, "lowest_empty": -4.23}, "HSE06-D3(BJ)": {"highest_filled": -6.49, "lowest_empty": -3.89}}, "dipole_e_Å": -0.31, "other_bonds_since_the_reactants": "O104–W112 parted"}, {"state": "the leaving gas", "is": "a molecule of HCl", "lengths_Å": {"H108–Cl114": 1.28}, "stiff_vibrations_per_cm": [2971], "bonded_neighbours_Å": {"H108": "Cl114 1.28", "Cl114": "H108 1.28"}, "bader_charges_e": {"H108": 0.29, "Cl114": -0.29}, "homo_lumo_gap_eV": {"r²SCAN+rVV10": 7.77, "HSE06-D3(BJ)": 8.29}}]}, "structures": {"about": "Positions in Å of the reacting groups and the atoms that hold them, with the vacuum along +z. The slab is periodic in its plane, so two bonded atoms may be printed a cell apart. The minima and saddles are r²SCAN+rVV10's.", "the path's start": "Si81 5.09 12.26 12.78; O98 1.18 11.19 13.82; O104 4.85 11.67 14.28; H108 4.74 10.72 14.41; W112 1.16 11.06 15.68; Cl113 -0.43 9.42 15.69; Cl114 2.89 9.52 15.62; Cl115 -0.51 12.79 15.78; Cl116 1.39 11.27 17.93; O117 2.63 12.64 15.52; H118 3.48 12.35 15.11; H119 2.32 13.45 15.07", "the saddle": "Si81 5.08 12.27 12.81; O98 1.32 11.12 13.84; O104 4.83 11.57 14.25; H108 3.84 9.30 14.63; W112 1.18 11.21 15.69; Cl113 -0.48 9.54 15.53; Cl114 3.00 9.24 15.63; Cl115 -0.40 12.83 15.96; Cl116 1.48 10.74 17.90; O117 2.61 12.52 15.67; H118 4.15 11.98 14.83; H119 2.38 13.42 15.40", "the path's end": "Si81 5.09 12.27 12.82; O98 1.34 11.10 13.84; O104 4.85 11.58 14.25; H108 3.84 9.04 14.63; W112 1.20 11.17 15.68; Cl113 -0.47 9.51 15.51; Cl114 3.02 9.18 15.67; Cl115 -0.38 12.80 15.96; Cl116 1.48 10.68 17.89; O117 2.63 12.46 15.70; H118 4.16 11.95 14.84; H119 2.41 13.38 15.44"}, "notes_on_the_results": {"doubts": ["At the saddle none of the step's own bonds is clearly forming or breaking: each is either well beyond a bond's length or little changed by the unstable mode, in which H108 moves most. So it's either a very loose saddle or that of another motion on the way, such as a group's turning. Values that rest on it are this path's, and a better path may lie lower."]}, "run_times": ["search for the lowest product with the learned potential PET-MAD and D3(BJ), 2 runs (118 to 119 atoms): 399 to 406 s each on 16 vCPUs (AMD EPYC, Intel Xeon).", "first guesses at the step's saddles with the learned potential PET-MAD and D3(BJ), 2 runs (118 to 119 atoms): 417 to 503 s each on 16 vCPUs (AMD EPYC).", "relaxations with a learned potential, and not DFT, 3 runs (116 to 119 atoms): 25 to 63 s each on one shared H100.", "checks of the proposed structures with the learned potential PET-MAD and D3(BJ), 3 runs (118 to 119 atoms): 37 to 290 s each on 8 vCPUs (AMD EPYC, Intel Xeon).", "r²SCAN+rVV10 relaxation in our DFT code, with the learned potential PET-MAD choosing the steps, 14 runs (112 to 119 atoms): 32 to 233 s each on 16 vCPUs (AMD EPYC, Intel Xeon).", "r²SCAN+rVV10 single point in our DFT code, with a search for lower electronic states, 19 runs (112 to 119 atoms): 43 to 254 s each on 16 vCPUs (AMD EPYC).", "r²SCAN+rVV10 relaxation of a molecule in our DFT code, with the learned potential PET-MAD choosing the steps, 3 runs (2 to 6 atoms): 12 to 123 s each on 8 vCPUs (AMD EPYC).", "r²SCAN+rVV10 single point of a molecule in our DFT code, with a search for lower electronic states, 5 runs (2 to 6 atoms): 15 to 49 s each on 8 vCPUs (AMD EPYC, Intel Xeon).", "search for the step's paths with the learned potential PET-MAD and D3(BJ) (119 atoms): 8,116 s on 16 vCPUs (AMD EPYC).", "searches for saddles and their ends with a learned potential, and not DFT, 3 runs (119 atoms): 39 to 615 s each on one shared H100.", "r²SCAN+rVV10 search for saddles and their ends in our DFT code, with the learned potential PET-MAD choosing the steps (119 atoms): 2,514 s on 16 vCPUs (AMD EPYC).", "rev-vdW-DF2 single point in our DFT code, with a search for lower electronic states, 2 runs (116 to 117 atoms): 66 to 107 s each on 16 vCPUs (AMD EPYC).", "RPBE single point in our DFT code, with a search for lower electronic states, 2 runs (116 to 117 atoms): 61 to 75 s each on 16 vCPUs (AMD EPYC, Intel Xeon).", "HSE06-D3(BJ) single point in our DFT code, with a search for lower electronic states, 2 runs (116 to 117 atoms): 16 to 20 s each on one H200.", "ωB97M-V single point in our DFT code, with a search for lower electronic states (117 atoms): 40 s on one H200.", "rev-vdW-DF2 single point of a molecule in our DFT code, with a search for lower electronic states, 2 runs (2 to 3 atoms): 11 to 21 s each on 8 vCPUs (AMD EPYC).", "RPBE single point of a molecule in our DFT code, with a search for lower electronic states, 2 runs (2 to 3 atoms): 6 to 12 s each on 8 vCPUs (AMD EPYC).", "HSE06-D3(BJ) single point of a molecule in our DFT code, with a search for lower electronic states, 2 runs (2 to 3 atoms): 12 to 14 s each on 8 vCPUs (AMD EPYC).", "rev-vdW-DF2 single points on 4 structures in our DFT code, with a search for lower electronic states (119 atoms): 318 s on 16 vCPUs (Intel Xeon).", "RPBE single points on 4 structures in our DFT code, with a search for lower electronic states (119 atoms): 226 s on 16 vCPUs (AMD EPYC).", "HSE06-D3(BJ) single points on 4 structures in our DFT code, with a search for lower electronic states (119 atoms): 50 s on one H200.", "r²SCAN+rVV10 single points on 4 structures in our DFT code, with a search for lower electronic states (119 atoms): 979 s on 16 vCPUs (AMD EPYC).", "r²SCAN+rVV10 force constants by finite differences in our DFT code, 5 runs (116 to 119 atoms): 1,198 to 1,515 s each on 16 vCPUs (AMD EPYC, Intel Xeon).", "r²SCAN+rVV10 force constants by finite differences in our DFT code, 2 runs (2 to 3 atoms): 35 to 40 s each on 8 vCPUs (AMD EPYC).", "single points of a molecule or a capped cluster in HSE06-D3(BJ), ωB97M-V, r²SCAN+rVV10, in a triple-zeta basis, in our DFT code, 7 runs (2 to 16 atoms): 4 to 161 s each on 8 vCPUs (AMD EPYC)."]}